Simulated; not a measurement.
{"formula": "Na2Eu2Ti3O10", "space_group": "I4/mmm", "property": "magnetic ordering temperature, exchange couplings and magnons", "method": {"name": "r²SCAN+U (U = 5.4 eV on Eu) linear response, with a classical Monte Carlo", "program": "The DFT code and UppASD 6.0.2", "known_error": "Our tests had too few crystals with such spins to give its error."}, "notes": ["These values belong to the calculated collinear order, which may well not be the real one, and another order would have others.", "The spins are turned slightly, with all the electrons free to relax, and the energy is mapped on E = −Σ J e·e over pairs of unit vectors, so a positive J favours parallel spins.", "The response is on a k-mesh of 144 points, with 182 empty bands and a smearing of 0.05 eV.", "The Curie–Weiss temperature is much rougher than an ordering temperature, and can have the wrong sign where couplings compete.", "The remaining notes are on the crystal's structure and ground state.", "r²SCAN can make the volume of a compound of divalent Eu 5% too small. It also binds trivalent Eu too weakly, by about 0.6 eV for each Eu atom beyond its usual error, in our test against measurement.", "r²SCAN can choose the wrong magnetic order in a metal."], "caution": "Some of these results are doubtful; see the notes after them.", "structure": {"cell": {"a": 3.82, "c": 28.251}, "sites": [["Na", "4e", 0, 0, 0.2885], ["Eu", "4e", 0, 0, 0.4248], ["Ti", "2a", 0, 0, 0], ["Ti", "4e", 0, 0, 0.1463], ["O", "4c", 0, 0.5, 0], ["O", "4e", 0, 0, 0.0674], ["O", "4e", 0, 0, 0.208], ["O", "8g", 0, 0.5, 0.1317]], "relaxed_in": "r²SCAN", "starting_structure": "a calculated one from the Materials Project"}, "values": {"curie_temperature_K": null}, "ground_state": {"method": "r²SCAN", "program": "dft", "energy_above_hull_meV_per_atom": 59, "magnetic_order": "ferromagnetic", "kind_of_order_is_decided_in_this_method": false}, "notes_on_the_results": {"notes": ["None of the figures below is given as a value, since its Eu has the moment of the trivalent ion, whose real orbital moment cancels its spin, so that the real crystal may lack the model's spins on Eu.", "In this calculation it is an insulator. That is judged on a k-mesh, between whose points so narrow a gap may close. Its spins are Eu 6.00 μB, with what they induce around them.", "The chief couplings in meV, each with the first atom's number of such neighbours: Eu–Eu +0.37 (4 at 3.82 Å), +0.12 (1 at 4.25 Å), −0.02 (4 at 5.40 Å), +0.09 (4 at 5.71 Å).", "All of one atom's couplings add up to: Eu +1.91 meV. The model fades them out between 7 and 14 Å, and each sum is of the faded ones, though the chief couplings are given whole.", "In the model this order is stable against every small turn, so no spiral, canting or other order lies lower.", "In a classical Monte Carlo (UppASD) it orders at 4.3 K, against 7.4 K in mean field. In one direction its order has next to no stiffness, since its layers or chains are hardly coupled or since couplings cancel, and a lone layer or chain of such spins never quite orders. So the Monte Carlo's figure is only an estimate: the temperature at which the order spreads across the finite sample that was simulated, or across one of its layers. Whether and where the real crystal orders would depend on its anisotropy and on quantum fluctuations, which are left out. The Curie–Weiss temperature is +7.4 K.", "Magnons, by UppASD's linear spin-wave theory without anisotropy: their band is 1.2 meV wide, and some spins twist almost freely, at least in one direction, so no stiffness is given for the long waves.", "In our tests this response put near neighbours' couplings up to about 4 meV too far in favour of the order that it started from. With couplings as weak as these, that can decide whether the order is stable, and raise its temperature and its magnons' energies and speeds.", "The remaining notes are on the crystal's structure and ground state.", "Its Eu has a moment of about 6 μB, which marks it as trivalent, or nearly so. The real trivalent ion has no moment in its ground state, since its orbital moment, which is left out here, cancels its spin. r²SCAN also puts its one empty majority-spin 4f level at or just above the Fermi level, which closes any real gap or makes it far too narrow.", "The magnetic order is undecided, since the lowest states are too close to rank with confidence.", "r²SCAN puts europium's filled 4f states too high, which often closes a gap, and then makes its magnetic order unreliable. In that functional the crystal's electrons nearly fill whole bands, so the real one may well be a semiconductor."]}, "run_times": {"this_property": ["r²SCAN+U single point (17 atoms, 81 k-points, spin-polarised, light settings): 16 s on 4 vCPUs (AMD EPYC).", "r²SCAN+U single point with exchange couplings (17 atoms, 144 k-points, spin-polarised): 4.2 min on 16 vCPUs (AMD EPYC).", "UppASD, classical Heisenberg Monte Carlo temperature scan with the model's ground state and spin waves (2 spins and 105 couplings per cell, supercells of some thousands of spins): 24 s on 16 vCPUs (Intel Xeon).", "Together these used 74 vCPU-minutes."]}}